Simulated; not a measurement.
{"title": "Electromigration barriers: the Rh adatom on Rh(100)", "crystal": {"formula": "Rh", "structure": "fcc", "space group": "Fm-3m (225)", "r²SCAN conventional cell's edges in Å, and its angles": [3.801, 3.801, 3.801, 90.0, 90.0, 90.0]}, "face": "An ideal cut, bare and relaxed, with no search for a reconstruction.", "method": "Plane-wave PAW DFT, in a periodic slab of 80 atoms, 7.5 Å thick, with its lowest layers held, about 15 Å of vacuum and a dipole correction, at the perfect crystal's lattice at 0 K, with no spin–orbit coupling or zero-point energy. The learned potential PET-MAD proposed the starting structures, and gives none of the values. Structures and vibrations are r²SCAN's, without spin, with 0.25 eV of Gaussian smearing and k-points about 0.21 Å⁻¹ apart. Energies are single points on an interpolated mesh that is twice as fine, extrapolated from 0.15 eV of smearing to none, each with a search for lower electronic and magnetic states at 0.29 Å⁻¹. PBEsol and RPBE take those structures, scaled to their own volumes of the crystal. The smooth cutoff's middle is 450 eV in r²SCAN and 360 eV in the others.", "lab_check": "This method missed its lab check. The main method differed from 11 measured barriers of a metal's own adatom, on faces of Al, Cu, Ir, Rh and W, by 22% on average (9 too high), and gave no value for 1 more. Our limit for passing is 20%. Vacancies, formation energies and compounds' faces are unchecked.", "our_tests": "In r²SCAN, on pure metals, larger slabs moved 47 defects' easiest barriers on average by 5% of their mean size (0.29 eV at most, and 8 by over 10%), their formation energies by 10% (0.22 eV, and 22), and 39 activation energies by 4% (0.28 eV, and 7). Denser k-points moved barriers and activation energies by under 1% on average, and δD's prefactor by up to twofold. Compounds' faces weren't tested so. A search can miss a lower form or route. ", "about": "As this defect travels it carries 1 Rh atom with it. A migration barrier is the highest saddle of the lowest route found on which the defect advances without end, over the lowest form that has the same atoms, which needn't lie on that route. How much it carries depends on its number too, so the activation energy adds its formation energy, with atoms taken from or given to the bulk. δD is its number per area in equilibrium, with its vibrations' entropy, times its diffusion coefficient and an atom's volume, on a terrace with no steps or thermal expansion. Neither δD nor the activation energy is given where it forms for under 0.15 eV in this slab, since a face with so cheap a defect wouldn't stay as it was cut. Rates are from classical harmonic transition-state theory, with the forms in equilibrium with each other, and are poor for barriers under about 0.15 eV. All methods use r²SCAN's vibrations of all the free atoms, in which any mode under 0.8 THz counts as that, but for a saddle's unstable one. Diffusion is that of a walk on the listed hops. A hop with no prefactor of its own takes that of r²SCAN's limiting one, and a form with no vibrations of its own takes the entropy of r²SCAN's lowest. The walk's count of parallel paths can be threefold off. The temperatures stand for a working chip, an accelerated test and the hottest step in making its wiring, at zero pressure. The current's force isn't calculated here. Lengths are in Å, volumes in Å³, charges in e and moments in μB. Bader charges are rough, and are left out where the program found their basins unstable.", "search": {"about": "The potential tried the extra atom's hops, alone and in exchange with a neighbour. The defect could have at most two further misplaced atoms or empty sites, within about 5 Å, and no deeper than 1.6 Å. It sought no saddle over 7 eV. r²SCAN screened the likely hops by single points, and refined the lowest routes by climbing-image elastic bands.", "on the potential": {"forms": 1, "elastic bands": 5}, "in r²SCAN": {"single points": 3, "relaxations": 1, "elastic bands": 1}}, "formation energy of its lowest form, eV": {"r²SCAN": 0.73, "PBEsol": 0.92, "RPBE": 0.66, "spread": "0.26 eV, or 34% of their mean size"}, "supercell": [[10.7498, 0.0, 0.0], [0.0, 10.7498, 0.0], [0.0, 0.0, 23.0]], "top layers of the clean face, in r²SCAN": {"Rh": {"mean Bader charge": -0.04}}, "forms, with energies over each method's lowest": [{"form": 1, "energy, eV": {"r²SCAN": 0.0, "PBEsol": 0.0, "RPBE": 0.0}, "in r²SCAN": {"parts": [{"part": "Rh adatom", "height over the top": 1.67, "straight beneath": "Rh, 3.5 down", "neighbours": {"Rh": "4 at 2.52"}, "Bader charge": -0.01, "moment": 0.88}], "structure": {"elements, in order": "Rh81", "positions": [[0.0, 0.0, 6.5], [1.3437, 1.3437, 8.4003], [0.0, 2.6874, 6.5], [1.3437, 4.0312, 8.4003], [0.0, 5.3749, 6.5], [1.3437, 6.7186, 8.4003], [0.0, 8.0623, 6.5], [1.3437, 9.4061, 8.4003], [2.6874, 0.0, 6.5], [4.0312, 1.3437, 8.4003], [2.6874, 2.6874, 6.5], [4.0312, 4.0312, 8.4003], [2.6874, 5.3749, 6.5], [4.0312, 6.7186, 8.4003], [2.6874, 8.0623, 6.5], [4.0312, 9.4061, 8.4003], [5.3749, 0.0, 6.5], [6.7186, 1.3437, 8.4003], [5.3749, 2.6874, 6.5], [6.7186, 4.0312, 8.4003], [5.3749, 5.3749, 6.5], [6.7186, 6.7186, 8.4003], [5.3749, 8.0623, 6.5], [6.7186, 9.4061, 8.4003], [8.0623, 0.0, 6.5], [9.4061, 1.3437, 8.4003], [8.0623, 2.6874, 6.5], [9.4061, 4.0312, 8.4003], [8.0623, 5.3749, 6.5], [9.4061, 6.7186, 8.4003], [8.0623, 8.0623, 6.5], [9.4061, 9.4061, 8.4003], [0.0031, 0.0031, 10.3052], [1.3437, 1.3437, 12.2242], [-0.0189, -0.0192, 14.0784], [0.0031, 2.6844, 10.3052], [1.3437, 4.0406, 12.2183], [-0.019, 2.7067, 14.0783], [-0.0026, 5.3723, 10.3], [1.3437, 6.7187, 12.2177], [-0.0106, 5.3776, 14.028], [-0.0026, 8.065, 10.3], [1.3438, 9.3967, 12.2182], [-0.0105, 8.06, 14.0279], [2.6844, 0.0031, 10.3053], [4.0406, 1.3437, 12.2183], [2.7064, -0.0185, 14.0784], [2.6844, 2.6844, 10.3053], [4.0291, 4.0291, 12.2179], [2.7059, 2.7058, 14.0782], [2.69, 5.3723, 10.3001], [4.0349, 6.7186, 12.208], [2.6977, 5.3776, 14.0282], [2.69, 8.0649, 10.3001], [4.0291, 9.4082, 12.2177], [2.6977, 8.06, 14.028], [5.3723, -0.0025, 10.3001], [6.7188, 1.3437, 12.2177], [5.3778, -0.0105, 14.0281], [5.3723, 2.69, 10.3001], [6.7186, 4.035, 12.2079], [5.3778, 2.6978, 14.0282], [5.3821, 5.3821, 10.2835], [6.7186, 6.7186, 12.2103], [5.3782, 5.3782, 14.0288], [5.3821, 8.055, 10.2835], [6.7187, 9.4021, 12.2077], [5.3782, 8.0592, 14.0288], [8.065, -0.0026, 10.3], [9.3967, 1.3437, 12.2182], [8.0602, -0.0104, 14.0279], [8.0649, 2.6901, 10.3], [9.4082, 4.0292, 12.2174], [8.0602, 2.6978, 14.0279], [8.0549, 5.3823, 10.2833], [9.402, 6.7187, 12.2075], [8.0592, 5.3782, 14.0287], [8.0548, 8.0549, 10.2833], [9.4082, 9.4081, 12.2174], [8.0592, 8.0591, 14.0287], [1.3425, 1.3434, 15.6988]]}}}], "hops, with energies likewise": [{"hop": 1, "from form": 1, "to form": 1, "moves": ["Rh goes 2.69 Å"], "saddle, eV": {"r²SCAN": 0.92, "PBEsol": 1.01, "RPBE": 0.88}, "r²SCAN Vineyard prefactor from form 1, THz": 2.7}], "directions": {"in any direction": {"the hops in one period of r²SCAN's route, each in some orientation and sense": [1], "limiting hop": {"r²SCAN": 1, "PBEsol": 1, "RPBE": 1}, "migration barrier, eV": {"r²SCAN": 0.92, "PBEsol": 1.01, "RPBE": 0.88, "spread": "0.13 eV, or 14% of their mean size"}, "activation energy, with its formation, eV": {"r²SCAN": 1.65, "PBEsol": 1.93, "RPBE": 1.53, "spread": "0.40 eV, or 23% of their mean size"}, "rates": {"r²SCAN unstable mode, i THz": 2.3, "r²SCAN Vineyard prefactor from form 1, in the fixed cell, THz": 2.7, "log10 of the passages over one such saddle each way, per second, over the number of defects in the lowest form": {"100 °C": {"r²SCAN": 0.0, "PBEsol": -1.2, "RPBE": 0.6, "spread": 1.8}, "300 °C": {"r²SCAN": 4.4, "PBEsol": 3.6, "RPBE": 4.7, "spread": 1.1}, "400 °C": {"r²SCAN": 5.6, "PBEsol": 4.9, "RPBE": 5.9, "spread": 1.0}}}, "log10 of the defect's own diffusion coefficient at 300 °C, in cm²/s": {"r²SCAN": -10.8, "PBEsol": -11.6, "RPBE": -10.4}, "log10 of δD, in cm³/s": {"100 °C": {"r²SCAN": -32.2, "PBEsol": -36.0, "RPBE": -30.6, "spread": 5.4}, "300 °C": {"r²SCAN": -24.4, "PBEsol": -26.9, "RPBE": -23.4, "spread": 3.5}, "400 °C": {"r²SCAN": -22.3, "PBEsol": -24.4, "RPBE": -21.4, "spread": 3.0}}, "limiting saddle, in r²SCAN": {"moving atoms": [{"element": "Rh", "off the straight line": 0.13, "neighbours": {"Rh": "2 at 2.34"}, "Bader charge": 0.03, "moment": 1.16}], "structure": {"elements, in order": "Rh81", "positions": [[0.0, 0.0, 6.5], [1.3437, 1.3437, 8.4003], [0.0, 2.6874, 6.5], [1.3437, 4.0312, 8.4003], [0.0, 5.3749, 6.5], [1.3437, 6.7186, 8.4003], [0.0, 8.0623, 6.5], [1.3437, 9.4061, 8.4003], [2.6874, 0.0, 6.5], [4.0312, 1.3437, 8.4003], [2.6874, 2.6874, 6.5], [4.0312, 4.0312, 8.4003], [2.6874, 5.3749, 6.5], [4.0312, 6.7186, 8.4003], [2.6874, 8.0623, 6.5], [4.0312, 9.4061, 8.4003], [5.3749, 0.0, 6.5], [6.7186, 1.3437, 8.4003], [5.3749, 2.6874, 6.5], [6.7186, 4.0312, 8.4003], [5.3749, 5.3749, 6.5], [6.7186, 6.7186, 8.4003], [5.3749, 8.0623, 6.5], [6.7186, 9.4061, 8.4003], [8.0623, 0.0, 6.5], [9.4061, 1.3437, 8.4003], [8.0623, 2.6874, 6.5], [9.4061, 4.0312, 8.4003], [8.0623, 5.3749, 6.5], [9.4061, 6.7186, 8.4003], [8.0623, 8.0623, 6.5], [9.4061, 9.4061, 8.4003], [0.0, 0.0058, 10.3051], [1.3391, 1.3437, 12.2441], [0.0, -0.1662, 14.0407], [0.0, 2.6817, 10.3051], [1.3504, 4.042, 12.2013], [0.0, 2.8534, 14.0405], [0.0, 5.3732, 10.2898], [1.3561, 6.7186, 12.1916], [0.0, 5.4072, 14.0046], [0.0, 8.064, 10.2898], [1.3504, 9.3952, 12.2013], [0.0, 8.0299, 14.0046], [2.6872, -0.0001, 10.3037], [4.0223, 1.3437, 12.2383], [2.675, -0.0136, 14.0599], [2.6872, 2.6875, 10.3037], [4.0278, 4.0242, 12.2253], [2.675, 2.701, 14.0599], [2.7013, 5.3806, 10.2835], [4.0355, 6.7186, 12.2137], [2.6922, 5.3865, 14.0293], [2.7013, 8.0567, 10.2835], [4.0278, 9.413, 12.2253], [2.6922, 8.0507, 14.0293], [5.3749, 0.0035, 10.3061], [6.7275, 1.3437, 12.2383], [5.3749, -0.0056, 14.0437], [5.3749, 2.684, 10.306], [6.7219, 4.0242, 12.2253], [5.3749, 2.693, 14.0437], [5.3749, 5.3735, 10.2992], [6.7143, 6.7186, 12.2137], [5.3749, 5.3758, 14.0335], [5.3749, 8.0637, 10.2992], [6.722, 9.413, 12.2253], [5.3749, 8.0614, 14.0335], [8.0626, -0.0001, 10.3037], [9.4107, 1.3437, 12.2441], [8.0748, -0.0136, 14.0599], [8.0626, 2.6875, 10.3037], [9.3993, 4.042, 12.2013], [8.0748, 2.701, 14.0599], [8.0484, 5.3806, 10.2835], [9.3937, 6.7186, 12.1916], [8.0575, 5.3865, 14.0293], [8.0484, 8.0567, 10.2835], [9.3994, 9.3952, 12.2013], [8.0575, 8.0507, 14.0293], [0.0, 1.3438, 15.8288]]}}}}, "repeated in a wider and thicker slab of 175 sites, with no vibrations": {"formation energy, eV": {"r²SCAN": 0.73, "PBEsol": 0.95, "RPBE": 0.68}, "migration barrier, eV": {"in any direction": {"r²SCAN": 0.93, "PBEsol": 1.0, "RPBE": 0.87}}, "notes": ["Some of its structures, but not all, have moments on the slab's held underside, and their magnetism lowers them by up to 0.10 eV in r²SCAN. So that much of its energies' differences may not be the defect's own.", "The search found other magnetic states, lower by up to 0.10 eV in r²SCAN. Their energies are used, but their structures weren't relaxed again. r²SCAN tends to overstate metals' magnetism."]}, "for reference, copper's adatom on (111), calculated alike": {"migration barrier, eV": {"r²SCAN": 0.05, "PBEsol": 0.05, "RPBE": 0.05}, "activation energy, with its formation, eV": {"r²SCAN": 0.94, "PBEsol": 0.99, "RPBE": 0.75}}, "doubts": ["Some of these results are doubtful; see the notes after them."], "notes_on_the_results": {"doubts": ["Some of its structures, but not all, have moments on the slab's held underside, and their magnetism lowers them by up to 0.01 eV in r²SCAN. So that much of its energies' differences may not be the defect's own.", "The search found other magnetic states, lower by up to 0.09 eV in r²SCAN. Their energies are used, but their structures weren't relaxed again. r²SCAN tends to overstate metals' magnetism."]}, "run_times": ["r²SCAN relaxation of the crystal, and its stresses in each functional, in the DFT code (1 atoms): 19 s on 16 vCPUs (AMD EPYC).", "r²SCAN relaxation of the clean face in the DFT code, 2 runs (5 to 7 atoms): 5 to 7 s each on 16 vCPUs (AMD EPYC).", "r²SCAN relaxation, 4 runs (80 to 176 atoms): 8 to 22 s each on one H200.", "r²SCAN single point, with a search for lower electronic states, in the DFT code, 6 runs (80 to 176 atoms): 41 to 165 s each on one H200.", "PBEsol single point, with a search for lower electronic states, in the DFT code, 6 runs (80 to 176 atoms): 14 to 29 s each on one H200.", "RPBE single point, with a search for lower electronic states, in the DFT code, 6 runs (80 to 176 atoms): 17 to 32 s each on one H200.", "r²SCAN vibrations in the DFT code, 3 runs (80 to 81 atoms): 14 to 162 s each on one H200.", "search for forms and paths on a learned potential, 2 runs (81 to 176 atoms): 117 to 403 s each on 16 vCPUs (Intel Xeon).", "r²SCAN single points on proposed structures in the DFT code, 2 runs (81 to 176 atoms): 12 to 20 s each on one H200.", "r²SCAN climbing-image elastic band in the DFT code, 2 runs (81 to 176 atoms): 36 to 49 s each on one H200."]}